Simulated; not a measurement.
{"formula": "Ni5Pd7", "space_group": "C2/m", "property": "plasma frequency and Fermi velocity", "method": {"name": "r²SCAN", "program": "The DFT code and BoltzTraP2 26.3.1", "known_error": "In our tests on 28 metals, its plasma frequencies missed the measured ones by 13% in the median and were mostly too high, most of all in the magnets Fe and FeSn, at 1.7 and 2.6 times the measured."}, "notes": ["BoltzTraP2 interpolated the bands from 7280 irreducible k-points. The sums over the Fermi surface are at 300 K, without spin–orbit coupling. The plasma frequency is Drude's, unscreened. All electrons are taken to have one mean free path λ, which isn't calculated. Correlations that make electrons heavier are left out.", "These are the figures of the magnetic order that is given, and can change much with that order.", "The remaining notes are on the crystal's structure and ground state.", "r²SCAN can give a metal moments that are too large, or that the real one lacks, and can choose the wrong order."], "structure": {"cell": {"a": 13.602, "b": 2.717, "c": 10.763, "beta": 126.01}, "sites": [["Ni", "2a", 0, 0, 0], ["Ni", "4i", 0.0013, 0, 0.2626], ["Ni", "4i", 0.3295, 0, 0.4958], ["Pd", "2c", 0, 0, 0.5], ["Pd", "4i", 0.3305, 0, 0.2496], ["Pd", "4i", 0.345, 0, 0.7461], ["Pd", "4i", 0.3473, 0, 0.011]], "relaxed_in": "r²SCAN", "starting_structure": "a calculated one from the Alexandria database"}, "values": {"plasma_frequency_eV": 5.4, "rms_fermi_velocity_1e5_m_per_s": 4.39, "resistivity_times_mean_free_path_1e-16_ohm_m2": 9.83, "lowest_plasma_frequency_eV": 4.96, "highest_plasma_frequency_eV": 6.13, "resistivity_times_mean_free_path_along_best_axis_1e-16_ohm_m2": 7.17, "resistivity_times_mean_free_path_along_worst_axis_1e-16_ohm_m2": 12.5, "spin_polarisation_of_current_percent": 48}, "ground_state": {"method": "r²SCAN", "program": "dft", "energy_above_hull_meV_per_atom": 32, "magnetic_order": "ferromagnetic"}, "notes_on_the_results": {"notes": ["The plasma frequency is 6.13 eV along b, 5.02 at 6° from a and 4.96 at 6° from the normal to the ab plane, with a root mean square of 5.40.", "The resistivity times λ is 7.17 × 10⁻¹⁶ Ω m² along b, 11.7 at 15° from the normal to the ab plane and 12.5 at 15° from a, with a harmonic mean of 9.83.", "The mean plasma frequency is 4.64 eV for the majority spin and 2.76 eV for the minority spin, which add in squares. In these sums the two spins have 0.13 and 0.65 states per eV and atom, with root-mean-square velocities of 9.27 and 2.46 × 10⁵ m/s. With one relaxation time, the current's spin polarisation is 48%, in favour of the majority spin."]}, "run_times": {"this_property": ["r²SCAN single point with band energies, 48 runs (12 atoms, 640 k-points, spin-polarised): from 53 s (bands at 160 k-points) to 95 s (bands at 303 k-points) on 16 vCPUs (AMD EPYC), summing to 58 min.", "BoltzTraP2, band interpolation and Boltzmann transport, 4 runs (12 atoms): from 28 s (30 bands, 143 irreducible k-points) to 73 s (31 bands, 2,678 irreducible k-points) on 4 vCPUs (Intel Xeon), summing to 2.9 min.", "BoltzTraP2, band interpolation and Boltzmann transport (12 atoms, 32 bands, 7,280 irreducible k-points): 3.2 min on 32 vCPUs (AMD EPYC).", "Together these used 17 vCPU-hours."]}}